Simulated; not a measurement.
{"formula": "Ba4AgTe3", "space_group": "Pmmm", "property": "relaxed structure and formation energy", "method": {"name": "r²SCAN+rVV10", "program": "dft"}, "notes": ["A learned potential took the relaxation's first steps, and DFT finished it. No distortion of lower symmetry was looked for, except any that an order of spins or orbitals brings, so the crystal may be unstable against one.", "The values with spin–orbit coupling rest on a further run, with no atom moved. All the others leave it out.", "The hull is built from a list of measured and predicted phases of these elements, in the same method. Most of those were relaxed by a learned potential and then loosely by DFT, which in a few left the potential's cell as it was.", "In our tests the cohesive energies of 22 transition metals missed by 0.4 eV per atom on average, and a compound carries its elements' errors in proportion.", "The states at the Fermi level are averaged over about 0.1 eV.", "A label such as Ba1 counts that element's sites, in the structure's order.", "The formation energy is relative to fcc Ag, bcc Ba and trigonal Te.", "Our list of phases has no other structure of this formula, so none was compared."], "values": {"formation_energy_eV_per_atom": -1.548, "energy_above_hull_meV_per_atom": 97, "cohesive_energy_eV_per_atom": 4.0, "band_gap_eV": 0.0, "states_at_fermi_level_per_eV_per_atom": 0.7, "unenhanced_sommerfeld_coefficient_mJ_per_K2_per_mol_of_atoms": 1.66, "density_g_per_cm3": 5.09, "volume_Å3_per_atom": 42.42, "magnetic_order": "none", "formation_energy_with_spin_orbit_eV_per_atom": -1.544, "band_gap_with_spin_orbit_eV": 0.0, "states_at_fermi_level_with_spin_orbit_per_eV_per_atom": 0.71, "dimensions_of_bonding": 3, "is_polar": false, "nearest_neighbours_Å": {"Ag–Ba": 3.48, "Ba–Te": 3.48}, "neighbours": {"Ag": "6 Ba (2 at 3.48 and 4 at 3.51 Å) [octahedron]", "Ba1": "2 Ag at 3.48 Å and 4 Te at 3.49 Å", "Ba2": "6 Te (2 at 3.48 and 4 at 3.50 Å) [BaTe₆ octahedron]", "Ba3": "4 Te at 3.48 Å and 2 Ag at 3.51 Å [BaTe₄, with angles of 90 and 179°]", "Te1": "6 Ba at 3.48 Å", "Te2": "6 Ba (2 at 3.48, 2 at 3.49 and 2 at 3.50 Å)"}, "lowest_mixture_of_other_formulas": [{"formula": "BaTe", "space_group": "Fm-3m", "share_of_atoms": 0.75, "formation_energy_eV_per_atom": -2.114, "structure_is_from": "the Materials Project"}, {"formula": "BaAg", "space_group": "Pnma", "share_of_atoms": 0.25, "formation_energy_eV_per_atom": -0.242, "structure_is_from": "the Materials Project"}], "energy_above_that_mixture_meV_per_atom": 97}, "structure": {"cell": {"a": 4.898, "b": 6.956, "c": 9.96}, "sites": [["Ag", "1a", 0, 0, 0], ["Ba", "1e", 0, 0.5, 0], ["Ba", "1g", 0, 0.5, 0.5], ["Ba", "2s", 0.5, 0, 0.2522], ["Te", "1c", 0, 0, 0.5], ["Te", "2t", 0.5, 0.5, 0.2491]], "relaxed_in": "r²SCAN+rVV10", "before_relaxation": {"source": "a calculated one from the Open Quantum Materials Database", "space_group": "Pm", "cell": {"a": 7.026, "b": 4.976, "c": 9.992, "beta": 91.06}, "sites": [["Ag", "1a", 0, 0, 0], ["Ba", "1a", 0.4927, 0, 0.4971], ["Ba", "1a", 0.5011, 0, 0.9969], ["Ba", "1b", 0.0021, 0.5, 0.7457], ["Ba", "1b", 0.9878, 0.5, 0.2537], ["Te", "1a", 0.9926, 0, 0.4999], ["Te", "1b", 0.4878, 0.5, 0.2461], ["Te", "1b", 0.5017, 0.5, 0.7477]]}}, "notes_on_the_results": {"notes": ["The crystal's relaxation began in space group Pm with 8 atoms in the primitive cell, and ended within 0.03 Å of the higher symmetry of space group Pmmm.", "Through its 4 Te, Ba1 shares edges with 4 Ba, and corners with 12 Ba (Ba–Te–Ba 90 to 180°). Through its 6 Te, Ba2 shares edges with 12 Ba, and corners with 6 Ba (Ba–Te–Ba 180°). Through its 4 Te, Ba3 shares edges with 5 Ba, and corners with 10 Ba (Ba–Te–Ba 90 to 180°). That count leaves out Ag.", "The relaxation ended with a net 0.21 μB in its cell of 8 atoms, which counts as only a trace, so the final run had no spin."], "on_the_method": {"known_error": "On compounds with a large volume per atom in our tests, it missed measured formation enthalpies by 0.06 eV per atom and volumes by 1.7% on average. Its competing phases and elements may have used any of our builds. Put on one zero, their energies agreed within 0.13 meV per atom in nine of ten, but about one magnetic run in fifty ended in another state."}}, "run_times": {"relaxation_and_ground_state": ["The learned potential PET-MAD, first guess at the structure, which DFT may not use (8 atoms): 10 s on 4 vCPUs (Intel Xeon).", "r²SCAN+rVV10 single point, 2 runs (8 atoms): 20 s (96 k-points, light settings) and 22 s (32 k-points, spin-polarised) on 4 vCPUs (Intel Xeon).", "r²SCAN+rVV10 single point (8 atoms, 96 k-points, spin-polarised, light settings): 22 s on 16 vCPUs (Intel Xeon).", "r²SCAN+rVV10 relaxation, 2 runs (8 atoms): 32 s (240 k-points, 5 steps) and 4.6 min (108 k-points, spin-polarised, 9 steps) on 16 vCPUs (Intel Xeon).", "r²SCAN+rVV10 single point with band energies (8 atoms, 140 k-points, bands at 195 k-points): 37 s on 16 vCPUs (Intel Xeon).", "r²SCAN+rVV10 single point with density of states (8 atoms, 72 k-points, 576-point k-mesh for the density of states): 51 s on 16 vCPUs (Intel Xeon).", "r²SCAN+rVV10+SOC single point with density of states (8 atoms, 72 k-points, 576-point k-mesh for the density of states): 59 s on 16 vCPUs (AMD EPYC).", "Together these used 2.2 vCPU-hours."]}}